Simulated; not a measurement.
{"formula": "Ba2MgPtO6", "space_group": "Fm-3m", "property": "magnetic ground state among collinear orders", "method": {"name": "r²SCAN", "program": "dft", "known_error": "On oxides and halides that come out as metals without a U in our tests, it told rightly whether a magnet has a net moment or is an antiferromagnet in 25 of 44, and gave moments to 32 of 38 that have no magnetic order. Its competing phases and elements may have used any of our builds. Put on one zero, their energies agreed within 0.13 meV per atom in nine of ten, but about one magnetic run in fifty ended in another state."}, "notes": ["The moments are spins alone, and a site's is that within a sphere whose radius is about 0.4 of its atom's shortest bond.", "The values with spin–orbit coupling rest on a further run, with no atom moved and the spins started along c. All the others leave it out.", "Without a U, r²SCAN can turn an insulating oxide or halide with moments into a metal.", "The magnetic orders were compared without spin–orbit coupling, which is strong on Pt, and can change which is lowest.", "r²SCAN can give a metal moments that are too large, or that the real one lacks, and can choose the wrong order."], "caution": "Some of these results are doubtful; see the notes after them.", "values": {"magnetic_order": "ferromagnetic", "kind_of_order_is_decided_in_this_method": true, "net_moment_μB_per_formula_unit": 2.0, "magnetisation_T": 0.18, "site_moments_μB": {"Pt": 0.57, "O": 0.19}, "spin_polarisation_at_fermi_level_percent": -100, "whole_band_gap_of_the_insulating_spin_eV": 2.49, "with_spin_orbit": {"sizes_of_spin_moments_μB": {"Pt": 0.48, "O": 0.16}, "net_spin_moment_μB_per_formula_unit": 1.69}, "without_it_on_the_same_k_points": {"sizes_of_spin_moments_μB": {"Pt": 0.57, "O": 0.19}, "net_spin_moment_μB_per_formula_unit": 2.0}, "list_of_orders": [{"order": "parallel spins", "energy_meV_per_magnetic_atom": 0}, {"order": "spins opposed in 1/4 of the Pt–Pt pairs at 5.72 Å", "energy_meV_per_magnetic_atom": 11.2}, {"order": "spins opposed in half of the Pt–Pt pairs at 5.72 Å", "energy_meV_per_magnetic_atom": 23}, {"order": "spins opposed in 2/3 of the Pt–Pt pairs at 5.72 Å", "energy_meV_per_magnetic_atom": 61}]}, "structure": {"cell": {"a": 8.09}, "sites": [["Ba", "8c", 0.25, 0.25, 0.25], ["Mg", "4a", 0, 0, 0], ["Pt", "4b", 0.5, 0.5, 0.5], ["O", "24e", 0.2579, 0, 0]], "relaxed_in": "r²SCAN", "starting_structure": "a calculated one from the Alexandria database"}, "ground_state": {"method": "r²SCAN", "program": "dft", "energy_above_hull_meV_per_atom": 0}, "notes_on_the_results": {"notes": ["By their coarse meshes of k-points, the list's energies can be several meV off.", "The polarisation is averaged over about 0.1 eV, and is negative since it favours the minority spin.", "This is the lowest state found from nine collinear starts. The list's distances and energies, per Pt, are from rougher runs with fewer k-points, on the structure relaxed from parallel spins. With the two compared states relaxed and with the full k-points, the best other state of short period (spins opposed in half of the pairs at 5.72 Å) lies 35 meV per Pt higher. An order that turns over less often, as with two layers up and two down, or unevenly, as with one spin in four, lies closer to parallel spins, at +19.6 meV per Pt with the full k-points, but isn't counted as the best other state. The list leaves out the state without moments, which lies at +158.", "It is a half-metal, with its gap in the majority spin.", "By the formula's charges, its Pt has four 5d electrons, and in an octahedron spin–orbit coupling usually leaves such an ion with no moment (J = 0). So the real crystal may well have no moments on Pt, and no order of them. In our tests K₂OsBr₆ and Ba₂YIrO₆ kept their moments even with the coupling, though both are really non-magnetic (Warzanowski et al., doi:10.1103/PhysRevB.108.125120, 2023; and Hammerath et al., arXiv:1707.06027, 2017)."]}}